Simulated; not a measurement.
{"formula": "Sc6Ru5Cu", "space_group": "Immm", "property": "electric field gradients and quadrupole couplings", "method": {"name": "r²SCAN", "program": "dft", "known_error": "In our tests on 74 crystals, 83 quadrupole couplings of various elements lay typically 10% from the measured ones, and within 25% four times in five, though small ones can be far off."}, "notes": ["The gradients are for atoms at rest. Vzz is the tensor's principal value of largest size. A coupling is the size of eQVzz/h, for the isotope's tabulated quadrupole moment Q (Stone, IAEA, INDC(NDS)-0833, 2021). A site's number counts its element's sites in the structure's order."], "caution": "Some of these results are doubtful; see the notes after them.", "structure": {"cell": {"a": 4.525, "b": 6.418, "c": 13.515}, "sites": [["Sc", "4g", 0, 0.242, 0], ["Sc", "8l", 0, 0.2544, 0.3305], ["Ru", "2b", 0, 0.5, 0.5], ["Ru", "4i", 0, 0, 0.1668], ["Ru", "4j", 0.5, 0, 0.3368], ["Cu", "2c", 0.5, 0.5, 0]], "relaxed_in": "r²SCAN", "starting_structure": "a calculated one from the Alexandria database"}, "values": {"sites": {"Sc1": {"Vzz_1e21_V_per_m2": 1.06, "asymmetry": 0.33, "isotope": "45Sc", "quadrupole_coupling_size_MHz": 5.62, "highest_NQR_line_MHz": 1.19}, "Sc2": {"Vzz_1e21_V_per_m2": 0.84, "asymmetry": 0.11, "isotope": "45Sc", "quadrupole_coupling_size_MHz": 4.49, "highest_NQR_line_MHz": 0.96}, "Ru1": {"Vzz_1e21_V_per_m2": 8.2, "asymmetry": 0.11, "isotope": "101Ru", "quadrupole_coupling_size_MHz": 91.2, "highest_NQR_line_MHz": 27.3}, "Ru2": {"Vzz_1e21_V_per_m2": 0.46, "asymmetry": 0.67, "isotope": "101Ru", "quadrupole_coupling_size_MHz": 5.12, "highest_NQR_line_MHz": 1.43}, "Ru3": {"Vzz_1e21_V_per_m2": -3.05, "asymmetry": 0.66, "isotope": "101Ru", "quadrupole_coupling_size_MHz": 33.9, "highest_NQR_line_MHz": 9.51}, "Cu": {"Vzz_1e21_V_per_m2": 1.06, "asymmetry": 0.13, "Vzz_axis": "along b", "isotope": "63Cu", "quadrupole_coupling_size_MHz": 5.64, "highest_NQR_line_MHz": 2.83}}}, "ground_state": {"method": "r²SCAN", "program": "dft", "energy_above_hull_meV_per_atom": 0, "magnetic_order": "none"}, "notes_on_the_results": {"notes": ["At Cu, a coarser mesh of k-points changes the gradient by 7%.", "By Löwdin's projections, Cu's d orbitals hold 9.69 electrons, and dxy + dx²−y² − (dxz + dyz)/2 − dz² is −0.01, with z along the axis of Vzz. These counts move charge from anions to cations, so they compare only between sites with like neighbours, and to about 0.03 electron. A positive imbalance makes Vzz more positive, but uneven p orbitals, which aren't counted, often outweigh it.", "At Sc1, Sc2, Ru1, Ru2 and Ru3, a coarser mesh of k-points may change the gradient by up to a quarter, or by 0.04 × 10²¹ V/m² where it is small."]}, "run_times": {"this_property": ["r²SCAN single point with electric field gradients, 2 runs (12 atoms): 11 s (480 k-points) and 17 s (960 k-points) on 16 vCPUs (AMD EPYC).", "r²SCAN single point (12 atoms, 480 k-points): 14 s on 16 vCPUs (AMD EPYC).", "Together these used 11 vCPU-minutes."]}}